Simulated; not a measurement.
{"formula": "NaZrBr4", "space_group": "P2/m", "property": "relaxed structure and formation energy", "method": {"name": "r²SCAN+rVV10", "program": "dft", "known_error": "On layered crystals in our tests, it missed measured formation enthalpies by 0.08 eV per atom and volumes by 1.9% on average. Its competing phases and elements may have used any of our builds. Put on one zero, their energies agreed within 0.13 meV per atom in nine of ten, but about one magnetic run in fifty ended in another state."}, "notes": ["A learned potential took the relaxation's first steps, and DFT finished it. No distortion of lower symmetry was looked for, except any that an order of spins or orbitals brings, so the crystal may be unstable against one.", "The hull is built from a list of measured and predicted phases of these elements, in the same method. Most of those were relaxed by a learned potential and then loosely by DFT, which in a few left the potential's cell as it was.", "In our tests the cohesive energies of 22 transition metals missed by 0.4 eV per atom on average, and a compound carries its elements' errors in proportion.", "A label such as Br1 counts that element's sites, in the structure's order.", "The formation energy is relative to bcc Na, ω-Zr (lower in r²SCAN+rVV10 than its usual form) and solid Br₂.", "Our list of phases has no other structure of this formula, so none was compared.", "Its gap is called direct or indirect in the zone of the magnetic cell, which is twice as large as the crystal's primitive cell and folds its bands.", "Without a U, the gap in r²SCAN+rVV10 of a compound with moments on an open d shell can be several times too narrow.", "r²SCAN+rVV10 can choose the wrong magnetic order, or give one to a crystal that really has none."], "structure": {"cell": {"a": 6.388, "b": 3.783, "c": 7.202, "beta": 92.98}, "sites": [["Na", "1a", 0, 0, 0], ["Zr", "1f", 0, 0.5, 0.5], ["Br", "2m", 0.2533, 0, 0.3474], ["Br", "2n", 0.2493, 0.5, 0.8052]], "relaxed_in": "r²SCAN+rVV10", "before_relaxation": {"source": "a calculated one from the Alexandria database", "space_group": "P2/m", "cell": {"a": 7.079, "b": 3.746, "c": 7.49, "beta": 92.95}, "sites": [["Na", "1a", 0, 0, 0], ["Zr", "1f", 0, 0.5, 0.5], ["Br", "2m", 0.2343, 0, 0.3536], ["Br", "2n", 0.2222, 0.5, 0.7987]]}}, "values": {"formation_energy_eV_per_atom": -1.599, "energy_above_hull_meV_per_atom": 59, "cohesive_energy_eV_per_atom": 3.77, "band_gap_eV": 0.43, "gap_is_direct": false, "least_direct_gap_eV": 0.67, "density_g_per_cm3": 4.14, "volume_Å3_per_atom": 28.97, "magnetic_order": "antiferromagnetic", "kind_of_order_is_decided_in_this_method": true, "net_moment_μB_per_formula_unit": 0.0, "dimensions_of_bonding": 2, "is_polar": false, "nearest_neighbours_Å": {"Zr–Br": 2.65, "Na–Br": 2.88}, "neighbours": {"Na": "6 Br (4 at 2.88 and 2 at 2.91 Å) [NaBr₆ octahedron, angles 82 to 98°]", "Zr": "6 Br (2 at 2.65 and 4 at 2.75 Å) [ZrBr₆ octahedron, angles 87 to 93°]", "Br1": "2 Zr at 2.75 Å and 1 Na at 2.91 Å", "Br2": "1 Zr at 2.65 Å and 2 Na at 2.88 Å"}, "shortest_distances_of_other_pairs_Å": {"Na–Na": 3.78, "Zr–Zr": 3.78}, "lowest_mixture_of_other_formulas": [{"formula": "ZrBr3", "space_group": "Pmmn", "share_of_atoms": 0.667, "formation_energy_eV_per_atom": -1.587}, {"formula": "NaBr", "space_group": "Fm-3m", "share_of_atoms": 0.333, "formation_energy_eV_per_atom": -1.8, "structure_is_from": "the Materials Project"}], "energy_above_that_mixture_meV_per_atom": 59}, "notes_on_the_results": {"notes": ["Through its 6 Br, Na shares edges with 2 Na and 4 Zr. Through its 6 Br, Zr shares edges with 4 Na and 2 Zr.", "The strongest bonds, judged by their lengths, form layers, and the shortest contact between those is Br–Br at 3.75 Å."]}, "run_times": {"relaxation_and_ground_state": ["The learned potential PET-MAD, first guess at the structure, which DFT may not use (6 atoms): 14 s on 4 vCPUs (Intel Xeon).", "r²SCAN+rVV10 single point, 9 runs (6 atoms): from 7 s (54 k-points, spin-polarised) to 11 s (180 k-points, spin-polarised, light settings) on 4 vCPUs (Intel Xeon), summing to 84 s.", "r²SCAN+rVV10 single point, 17 runs (spin-polarised, light settings): from 5 s (6 atoms, 192 k-points) to 17 s (24 atoms, 48 k-points) on 16 vCPUs (Intel Xeon), summing to 2.2 min.", "r²SCAN+rVV10 relaxation, 6 runs (spin-polarised): from 14 s (6 atoms, 210 k-points, 8 steps) to 36 s (6 atoms, 540 k-points, 6 steps) on 16 vCPUs (Intel Xeon), summing to 2.1 min.", "r²SCAN+rVV10 single point with band energies, 3 runs (12 atoms, 120 k-points, spin-polarised): from 10 s (bands at 15 k-points) to 19 s (bands at 52 k-points) on 16 vCPUs (Intel Xeon), summing to 48 s.", "Together these used 88 vCPU-minutes."]}}